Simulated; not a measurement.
{"what": "The least recoil energy that knocks O off a surface, as in sputtering and in the ion step of plasma atomic layer etching", "surface": "fluorinated bixbyite Y₂O₃(111), with 3.1 bridging F per nm²", "kick": "It's given to the O atom, along the outward normal.", "series": "Other records change the material, its ending, the modifier, its coverage, the kicked atoms or the angle.", "method": "Born–Oppenheimer molecular dynamics in plane-wave PAW DFT, with r²SCAN in VASP, a cutoff of 400 eV and no dipole correction. It has Γ alone, Gaussian smearing of 0.08 eV, whose free energy it follows, and the PAW files F, O and Y_sv.", "search": "The kicked atoms are given one common velocity, and the rest start still, at 0 K. Velocity Verlet moves them on VASP's forces, with no thermostat and a time step that keeps each move under about 0.1 Å. As bonds stretch, the electrons are solved again from spin-polarised starts, and a lower state is taken. A trial near the threshold then goes back to about where that state became the lower. The energy that it still gains is added to the outward motion of the kicked atoms and their ligands. A trial ends once the leading atom has turned back, or has come clear, with whatever it carries, by 2.5 Å more than the covalent radii's sum and at least 4 Å, or by 0.8 Å less once it's over the whole slab and pulled by under 0.2 eV/Å. One that does neither in 1.6 ps or 700 steps, or that nears the slab's next image, counts as not leaving. One that is clear counts as leaving if it has energy to spare. That is its kinetic energy along the normal, less the binding that remains and the numerical drift of the total energy, of which a hot molecule, or one with atoms that weren't kicked, is charged only its rise's share. The binding comes from the slab and the fragment calculated apart, each neutral and as it stands. Kicks are tried until one that takes it off and one that doesn't lie within 6%. That assumes that a stronger kick never does less, which can fail where the atom runs into others or can take them with it. Where that seemed likely, a weaker kick was tried too.", "limits": "This is one site and one direction, and counts only the first flight. What leaves is taken to be neutral, and the electrons stay in their lowest state that was found. Their total spin is free to change, which a real flight may be too quick for, and would then cost more. There are no vibrations, which would spread the threshold, and no spin–orbit coupling, which would lower it for a heavy open-shell atom. It isn't the ion energy at which sputtering begins, since an ion passes on only part of its energy, and that has to be turned outwards.", "check_against_measurements": "Three thresholds in r²SCAN were checked against electron-beam damage. A threshold's largest part is the energy to free an atom, which was checked by 24 elements' cohesive energies, without zero-point or spin–orbit terms. In r²SCAN those are a mean of 0.36 eV (6%) off, and the differences between elements 0.51 eV (25%), of which 94% have the right sign. The three thresholds meet the marks that were set beforehand, and those differences miss theirs, of 20%. Neither check has a surface of this sort, so it's unchecked.", "slab": "Y₄₈F₁₂O₆₆, over 194 Å². The slab was cut from the bulk crystal, with 3 trilayers, of which the lowest is held. Some of the top layer's O were each exchanged for two F, at places that were sought with the learned potential PET-MAD and ranked in r²SCAN+rVV10. Its back has the same ending, which is held too. Its lattice is r²SCAN+rVV10's, from our DFT code. Its free atoms were relaxed in r²SCAN in VASP, to a largest force of 0.02 eV/Å.", "threshold_in_r²SCAN": {"eV": 10.4, "between_eV": [10.23, 10.79], "found": "where the spare energy vanishes, by interpolation", "the_O_leaves_just_above_it_as": "O", "ratio_to_the_frozen_removal_energy": 1.08}, "the_kicked_atoms": {"about": "In r²SCAN, before the kick. Bonds are judged by distance, up to 1.25 times the covalent radii's sum, but none is counted between a compound's cations, and only one for an H on a non-metal. Bader's charges scatter by about 0.1 e between like atoms.", "kicked_mass_Da": 16.0, "depth_of_the_O_under_the_highest_atom_Å": 0.55, "bonds_to_the_rest_Å": {"O–Y": [2.2, 2.21, 2.22]}, "Bader_charges_e": {"the_kicked_O": -1.45, "mean_of_the_atoms_that_hold_it": {"Y": 2.22}}, "the_slab's_gap_on_these_k_points_eV": 4.38}, "frozen_removal_energy": {"about": "The energy to take the kicked atoms far away with every atom frozen, theirs and the slab's, as single points on the r²SCAN structure. The slab and the free atoms are each neutral, and each the lowest that a few starting spins led to. The other methods start from r²SCAN's electronic states, and only rVV10 has long-range dispersion. Nothing relaxes, so it's more than a desorption energy.", "eV": {"r²SCAN": 9.63, "r²SCAN+rVV10": 9.7, "PBEsol": 9.94, "RPBE": 9.11, "HSE06": 9.3}, "the_methods": "agree that it costs energy", "spread_eV": 0.83, "spread_%_of_r²SCAN's": 8.7, "moments_in_r²SCAN_μB": {"free O": 2, "the slab that is left": 0.0}}, "trials_in_r²SCAN": [{"kick_eV": 10.23, "outcome": "O comes clear, but would fall back", "after_fs": 87, "steps_calculated": 55, "highest_rise_Å": 4.63, "kinetic_energy_along_the_normal_eV": 0.71, "binding_that_remains_eV": 0.9, "spare_eV": -0.26, "gained_by_changes_of_spin_state_eV": 0.06, "drift_of_the_total_energy_%_of_the_kick": 0.6}, {"kick_eV": 10.79, "outcome": "O leaves", "after_fs": 72, "steps_calculated": 55, "highest_rise_Å": 4.55, "kinetic_energy_along_the_normal_eV": 1.38, "binding_that_remains_eV": 0.87, "spare_eV": 0.45, "gained_by_changes_of_spin_state_eV": 0.03, "drift_of_the_total_energy_%_of_the_kick": 0.5}, {"kick_eV": 13.78, "outcome": "O leaves", "after_fs": 47, "steps_calculated": 53, "highest_rise_Å": 4.37, "kinetic_energy_along_the_normal_eV": 4.58, "binding_that_remains_eV": 0.94, "spare_eV": 3.59, "gained_by_changes_of_spin_state_eV": 0.09, "drift_of_the_total_energy_%_of_the_kick": 0.4}], "the_slowest_flight_that_left": {"about": "In r²SCAN, after the kick of 10.79 eV. The rise, the kinetic energy and the pull are along the normal, for the centre of mass of the kicked atoms with any ligands that hung on them, less any that have broken away. Their moment is that within the PAW spheres, which hold only part of it.", "columns": ["fs", "rise_Å", "kinetic_energy_eV", "the_cell's_potential_energy_eV", "pull_back_eV_per_Å", "moment_μB"], "rows": [[4.78, 0.54, 9.98, 0.84, 2.98, 0.0], [9.93, 1.07, 7.83, 2.96, 4.66, 0.0], [14.83, 1.52, 5.73, 4.96, 4.64, 0.0], [21.88, 2.04, 3.87, 6.65, 2.62, 0.68], [30.25, 2.57, 2.85, 7.6, 1.31, 0.94], [38.07, 3.01, 2.34, 8.11, 1.06, 1.0], [48.38, 3.52, 1.89, 8.52, 0.69, 1.07], [59.63, 4.04, 1.58, 8.8, 0.49, 1.14], [71.72, 4.55, 1.38, 8.93, 0.29, 1.17]], "hardest_pull_eV_per_Å": 4.82, "at_a_rise_of_Å": 1.25, "as_O_comes_clear": {"angle_from_the_normal_deg": 20, "kinetic_energy_of_its_sideways_motion_eV": 0.17, "kinetic_energy_of_the_slab_eV": 0.36, "largest_move_of_an_atom_of_the_slab_Å": 0.26}}, "least_energy_of_a_particle_that_could_give_the_kick": {"about": "By the kinematics of one elastic head-on collision, from the r²SCAN threshold. They hold only for one direct hit from behind the atom, as by an electron that has crossed a thin foil, and aren't thresholds for a plasma's ions.", "an_ion_eV": {"He": 16.3, "Ne": 10.6, "Ar": 12.8, "Kr": 19.4, "Xe": 26.9}, "an_electron_keV": 71.1}, "tests_of_the_method": {"The frozen removal energy in r²SCAN on a shifted 2×2 mesh": {"eV": 9.66, "difference_eV": 0.03, "difference_%": 0.3}}, "structure": {"about": "In Å, with atoms counted from 0.", "cell": [[14.966, 0.0, 0.0], [-7.483, 12.961, 0.0], [0.0, 0.0, 22.6]], "symbols": ["F", "F", "F", "F", "F", "F", "O", "O", "O", "O", "O", "O", "O", "O", "O", "Y", "Y", "Y", "Y", "Y", "Y", "Y", "Y", "Y", "Y", "Y", "Y", "Y", "Y", "Y", "Y", "O", "O", "O", "O", "O", "O", "O", "O", "O", "O", "O", "O", "O", "O", "O", "O", "O", "O", "O", "O", "O", "O", "O", "O", "Y", "Y", "Y", "Y", "Y", "Y", "Y", "Y", "Y", "Y", "Y", "Y", "Y", "Y", "Y", "Y", "O", "O", "O", "O", "O", "O", "O", "O", "O", "O", "O", "O", "O", "O", "O", "O", "O", "O", "O", "O", "O", "O", "O", "O", "Y", "Y", "Y", "Y", "Y", "Y", "Y", "Y", "Y", "Y", "Y", "Y", "Y", "Y", "Y", "Y", "O", "O", "O", "O", "O", "O", "O", "O", "O", "F", "F", "F", "F", "F", "F"], "positions": [[12.923, 3.493, 2.0], [4.047, 0.017, 2.001], [5.474, 9.456, 2.006], [1.732, 9.696, 2.212], [-1.782, 9.61, 2.212], [0.049, 6.609, 2.212], [3.622, 6.319, 2.573], [0.197, 12.935, 2.573], [-3.82, 6.661, 2.574], [9.258, 3.16, 2.781], [5.593, 3.358, 2.781], [7.597, 6.435, 2.781], [10.936, 0.109, 2.799], [2.113, 3.43, 2.799], [9.4, 9.412, 2.8], [-1.974, 5.538, 3.064], [-1.698, 11.896, 3.064], [3.67, 8.48, 3.064], [5.602, 5.561, 3.154], [7.346, 2.067, 3.154], [9.499, 5.325, 3.154], [11.31, 2.242, 3.223], [3.773, 2.04, 3.223], [7.366, 8.671, 3.223], [0.0, 8.638, 3.348], [1.764, 5.469, 3.401], [-3.626, 8.694, 3.401], [1.86, 11.75, 3.402], [5.291, 12.004, 3.497], [0.272, 2.369, 3.498], [-5.563, 11.536, 3.499], [13.347, 1.215, 3.743], [1.866, 0.789, 3.745], [7.237, 10.947, 3.746], [-0.263, 4.499, 4.07], [-3.451, 10.934, 4.072], [3.713, 10.479, 4.072], [5.409, 7.783, 4.095], [11.52, 4.381, 4.097], [5.519, 0.789, 4.097], [1.77, 7.746, 4.28], [-0.112, 10.617, 4.281], [-1.658, 7.552, 4.281], [9.165, 5.408, 5.305], [7.586, 2.315, 5.306], [5.697, 5.23, 5.305], [11.039, 1.946, 5.465], [3.651, 2.423, 5.466], [7.758, 8.583, 5.465], [-4.039, 8.619, 5.626], [2.035, 5.15, 5.625], [2.003, 12.145, 5.626], [-5.749, 11.67, 5.728], [5.5, 12.099, 5.726], [0.248, 2.142, 5.727], [10.99, 4.209, 6.194], [5.636, 1.334, 6.194], [5.823, 7.409, 6.193], [2.117, 0.934, 6.113], [13.096, 1.361, 6.112], [7.236, 10.656, 6.113], [7.483, 4.318, 6.357], [-3.741, 10.794, 6.312], [3.738, 10.8, 6.312], [0.003, 4.319, 6.312], [9.329, 7.307, 6.474], [3.971, 4.422, 6.474], [9.149, 1.224, 6.474], [-2.116, 7.695, 6.52], [0.242, 10.941, 6.519], [1.874, 7.277, 6.52], [-1.741, 9.92, 6.898], [-0.24, 6.488, 6.898], [1.982, 9.505, 6.898], [5.484, 9.46, 7.013], [4.03, 0.014, 7.014], [12.936, 3.477, 7.013], [11.309, 6.213, 7.184], [3.928, 6.683, 7.184], [7.213, 0.056, 7.185], [5.791, 3.22, 7.389], [7.378, 6.332, 7.389], [9.28, 3.4, 7.39], [1.65, 1.093, 8.356], [7.608, 10.981, 8.356], [13.192, 0.876, 8.356], [9.448, 7.85, 8.569], [3.442, 4.253, 8.569], [9.56, 0.849, 8.57], [3.76, 11.123, 8.544], [-4.031, 10.65, 8.545], [0.273, 4.14, 8.544], [0.228, 10.649, 8.86], [-1.856, 7.83, 8.861], [1.628, 7.435, 8.861], [-1.936, 10.042, 9.131], [-0.247, 6.258, 9.131], [2.185, 9.614, 9.132], [5.624, 9.851, 9.228], [-3.863, 12.901, 9.229], [-1.76, 3.16, 9.228], [-7.482, 12.957, 9.289], [0.118, 12.915, 9.427], [-3.763, 6.6, 9.427], [3.646, 6.398, 9.427], [7.624, 6.571, 9.547], [5.461, 3.312, 9.547], [9.365, 3.068, 9.547], [11.306, 0.148, 9.586], [9.182, 9.71, 9.587], [1.963, 3.091, 9.586], [-1.925, 12.168, 9.837], [-2.095, 5.204, 9.836], [4.021, 8.54, 9.837], [9.383, 5.28, 9.911], [7.367, 2.19, 9.911], [5.699, 5.482, 9.911], [3.807, 1.967, 10.09], [7.285, 8.676, 10.09], [11.358, 2.308, 10.09], [-0.054, 2.032, 10.436], [-5.692, 11.985, 10.436], [5.748, 11.893, 10.436], [2.017, 12.07, 10.635], [-3.988, 8.66, 10.638], [1.97, 5.175, 10.635]], "held_atoms": [0, 1, 2, 3, 4, 5, 6, 7, 8, 9, 10, 11, 12, 13, 14, 15, 16, 17, 18, 19, 20, 21, 22, 23, 24, 25, 26, 27, 28, 29, 30, 31, 32, 33, 34, 35, 36, 37, 38, 39, 40, 41, 42], "kicked_atoms": [117], "direction_of_the_kick": [0, 0, 1], "moves_of_over_0.2_Å_by_the_end_of_the_trial_at_10.79_eV": {"O 83": [0.1, 0.02, 0.22], "O 87": [0.06, -0.2, 0.15], "Y 110": [-0.1, 0.04, 0.2], "O 117": [-0.38, 0.62, 4.55]}}, "run_times": ["r²SCAN relaxation in VASP (126 atoms): 1,563 s on 32 vCPUs (Intel Xeon).", "single point in VASP (r²SCAN), 7 runs (125 to 126 atoms): 244 to 5,449 s each on 32 vCPUs (AMD EPYC, Intel Xeon).", "single points of a free atom or molecule in VASP, in several spin states (r²SCAN) (1 atoms): 37 s on 16 vCPUs (AMD EPYC).", "a leg of a r²SCAN trajectory in VASP, 14 runs (126 atoms): 2,035 to 9,090 s each on 32 vCPUs (AMD EPYC, Intel Xeon).", "single points in VASP (r²SCAN, r²SCAN+rVV10, PBEsol, RPBE), 2 runs (125 to 126 atoms): 549 to 574 s each on 32 vCPUs (AMD EPYC).", "single points of a free atom or molecule in VASP, in several spin states (r²SCAN, r²SCAN+rVV10, PBEsol, RPBE) (1 atoms): 45 s on 16 vCPUs (AMD EPYC).", "r²SCAN single point in VASP, with Bader's charges by critic2 (126 atoms): 389 s on 32 vCPUs (AMD EPYC).", "single points in VASP (r²SCAN, HSE06), 2 runs (125 to 126 atoms): 1,954 to 1,959 s each on 32 vCPUs (Intel Xeon).", "single points of a free atom or molecule in VASP, in several spin states (r²SCAN, HSE06) (1 atoms): 55 s on 16 vCPUs (AMD EPYC)."]}